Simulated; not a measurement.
{"formula": "BaTi2O5", "space_group": "C2/m", "property": "a calculation that gave no result", "of": {"calculation": "a search for hops in a learned potential", "settings": {"ion": "Ba", "by": "interstitial"}}, "method": {"name": "a search for hops in a learned potential, for the crystal as relaxed in r²SCAN", "program": "UPET 0.3.1, and the DFT code"}, "notes": ["The remaining notes are on the crystal's structure and ground state.", "A measured crystal that otherwise matches it is reported with a distortion to a lower symmetry, which the calculated one lacks.", "A real form can lie above another if it is made at high pressure or temperature. DFT can also misrank two forms, as r²SCAN puts rutile above anatase, and hcp Co above bcc.", "The gap in r²SCAN is typically 20 to 30% too narrow, by our tests."], "caution": "The crystal's structure or ground state is in some doubt; see the notes after the results.", "structure": {"cell": {"a": 16.938, "b": 3.885, "c": 9.525, "beta": 103.04}, "sites": [["Ba", "2a", 0, 0, 0], ["Ba", "4i", 0.1311, 0, 0.4843], ["Ti", "4i", 0.2945, 0, 0.1267], ["Ti", "4i", 0.3331, 0, 0.8031], ["Ti", "4i", 0.4617, 0, 0.2907], ["O", "2d", 0, 0.5, 0.5], ["O", "4i", 0.0344, 0, 0.7085], ["O", "4i", 0.1756, 0, 0.1619], ["O", "4i", 0.2353, 0, 0.8996], ["O", "4i", 0.2887, 0, 0.6221], ["O", "4i", 0.3479, 0, 0.3133], ["O", "4i", 0.3923, 0, 0.0747], ["O", "4i", 0.4417, 0, 0.7882]], "relaxed_in": "r²SCAN", "starting_structure": "a calculated one from the Materials Project"}, "ground_state": {"method": "r²SCAN", "program": "dft", "energy_above_hull_meV_per_atom": 8, "magnetic_order": "none"}, "notes_on_the_results": {"notes": ["No barrier is given for interstitial Ba, since the search in the learned potential failed to reach the saddle of a hop that may decide the barrier, and a second search, in PET-OMat, gave no sound path either. So DFT had no sound path to calculate. The search ran in the learned potential PET-MAD, in a supercell of 72 atoms that repeats every 9.5 Å, with the crystal's lattice held. The interstitial and its saddles were then relaxed again in a cell of 288 atoms (15.1 Å), whose energies are given. The potential has no notion of charge. In PET-MAD the perfect supercell is slightly unstable: relaxed from small random shifts, its atoms end up to 0.11 Å from their sites, and its energy falls by 2.0 meV per atom, or 0.14 eV in all. The hops are those of the distorted supercell, with one of each kind standing for the rest. The interstitial can rest in several forms. Form A is at (0.25, 0.50, 0.40), with 5 O at 2.44 to 2.70 Å and 1 Ti at 2.85 Å (2 atoms of O have moved up to 1.8 Å). Form B, which is 0.54 eV higher, is at (0.24, 0.35, 0.59), with 5 O at 2.27 to 2.60 Å and 3 Ti at 3.13 to 3.42 Å. Form C, which is 0.44 eV higher, is at (0.24, 0.00, 0.48), with 4 O at 2.26 to 2.61 Å, 1 more O at 2.83 Å and 3 Ba at 2.89 to 3.23 Å (1 atom of O has moved 1.1 Å). Form D, which is 0.58 eV higher, is a pair of Ba atoms 2.88 Å apart that share one Ba1 site. Energies are counted from the interstitial's lowest form. The interstitial's lowest hops are one from form A to form C, of 1.11 Å in the ac plane, with its saddle at 0.45 eV; one from form A to form B, of 1.39 Å, at 0.54 eV; one from form B to form B, of 1.14 Å along b, at 0.60 eV; one from form C to form B, of 0.97 Å, at 0.64 eV; one from form B to form D, in which 3 atoms move together, by 4.86, 2.29 and 1.44 Å, at 2.30 eV (3.57 in the smaller cell). Of 40 candidate hops, 24 were followed to a saddle, and 8 of those proved to be several hops in a row. As the potential relaxes them, without DFT, the hops that it followed to a saddle cross the crystal along b at 0.60 eV, which is at best an upper limit. That figure doesn't count as a value. Halfway along, and roughly relaxed by the potential in the smaller cell, one hop whose saddle wasn't reached lies at 0.20 eV (though its saddle is probably over 0.49). The search broke down there, so that is no result. Its band had its highest image at 41.73 eV when given up, which is no result either. The search was then repeated with PET-OMat as the potential. As the potential relaxes them, without DFT, the hops that it followed to a saddle cross the crystal along b at 0.89 eV, which is at best an upper limit. That figure doesn't count as a value. Halfway along, and roughly relaxed by the potential in the smaller cell, one hop whose saddle wasn't reached lies at 1.03 eV. The search broke down there, so that is no result. Every barrier, place, length and energy here, but the perfect crystal's, comes from structures that the learned potential relaxed and DFT didn't. Fixed settings of the search for hops, unless a run says otherwise: BFGS relaxes the defect's forms to 0.015 eV/Å or for 150 steps, whichever comes first. Each hop is first relaxed halfway along, in up to 5 of the roomiest ways past the atoms in between. Only hops that may bear on a barrier, and a few more, get a band, by one of those ways. Another way gets one only if its middle lies below that band's top, so a lower way can be missed. A band starts with 5 to 9 images between its ends, and has springs of 1 eV/Å² and the improved tangent. FIRE moves it to 0.3 eV/Å or for 25 steps, and then, with its top image climbing and looser limits for the others, to 0.04 eV/Å or for 80 steps. A band that passes a resting place is split there. A top image that hasn't settled is then moved on its own, by BFGS. A hop is given up if its ends relax to other places, if over 0.12 eV/Å is left on its top image, or if an atom jumps over 2.2 Å between images. In a larger cell BFGS relaxes each form and saddle to 0.01 eV/Å or for 110 steps, with a saddle kept from moving along its band. Any band still running 120 minutes into the search is stopped, and so is any relaxation at 180 minutes. Within one search, any second potential only recalculates the energies, with no atom moved, and its figures aren't given here.", "The remaining notes are on the crystal's structure and ground state.", "Another structure of this formula, one from the Materials Project in space group Pnma, lies 6 meV per atom below the crystal."]}, "run_times": {"this_calculation": ["The learned potential PET-MAD, relaxations and nudged elastic bands for an interstitial's hops, then single points of the smaller cell in PET-OMat (73 atoms, at least 24 paths, minima and saddles relaxed again with 289 atoms): 1.9 h on 16 vCPUs (AMD EPYC).", "The learned potential PET-OMat, relaxations and nudged elastic bands for an interstitial's hops, then single points of the smaller cell in PET-MAD (73 atoms, at least 16 paths, minima and saddles relaxed again with 289 atoms): 88 min on 16 vCPUs (Intel Xeon).", "Together these used 53 vCPU-hours."]}}